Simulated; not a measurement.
{"formula": "Y2AlGe3", "space_group": "Pnma", "property": "surface energy and work function", "of": {"face": "(1 0 1)", "termination": "Y, with Al at 0.11 Å and Ge at 0.49 Å beneath it as cut"}, "method": {"name": "r²SCAN on a slab", "program": "dft", "known_error": "In our r²SCAN tests, work functions were 0.2 eV too low on average and up to 0.7 (37 faces of 16 crystals), and five elements' mean surface energies within 21% of measurement; compounds' are untested."}, "notes": ["The surface stress is rough: in our test on one face of a metal, it went from 0.8 to 1.9 N/m with the mesh and the thickness.", "The cut isn't flat, but goes round some atoms.", "The slab is bare and stoichiometric. A learned potential (PET-OMat) chose its cut and starting positions, from which r²SCAN relaxed it. A reconstruction may have been missed, and no other thickness was tried."], "caution": "Some of these results are doubtful; see the notes after them.", "values": {"surface_energy_J_per_m2": 0.89, "work_function_eV": 3.57, "tensile_surface_stress_averaged_over_directions_N_per_m": 0.1, "outer_atoms_move_out_from_slab_middle_A": {"Y": -0.17}}, "structure": {"cell": {"a": 6.803, "b": 4.21, "c": 17.692}, "sites": [["Y", "4c", 0.1751, 0.25, 0.203], ["Y", "4c", 0.1661, 0.25, 0.4137], ["Al", "4c", 0.4484, 0.25, 0.5622], ["Ge", "4c", 0.0267, 0.25, 0.6774], ["Ge", "4c", 0.1374, 0.25, 0.8136], ["Ge", "4c", 0.2475, 0.25, 0.0332]], "relaxed_in": "r²SCAN", "starting_structure": "a calculated one from the Materials Project", "slab": {"atoms": 48, "thickness_A": 12.7, "surface_cell": {"a": 4.21, "b": 18.95, "gamma": 90.0}}}, "ground_state": {"method": "r²SCAN", "program": "dft", "energy_above_hull_meV_per_atom": 6, "magnetic_order": "none"}, "notes_on_the_results": {"notes": ["Relaxing forms new Al–Ge bonds of 2.69 Å in place of severed ones.", "It moves Al atoms by up to 1.1 Å, so the values are of a face that has rearranged, and may no longer end as it was cut.", "The cut breaks 15.0 Y–Ge (3.01 to 3.29 Å), 10.0 Y–Al (3.39 Å), 7.5 Al–Ge (2.55 to 2.64 Å) and 2.5 Ge–Ge (2.65 Å) bonds per nm², besides 5.0 Al–Al (3.13 Å) contacts, for the two new faces together.", "Another cut of this face gives 0.87 J/m²."]}, "run_times": {"this_property": ["The learned potential PET-OMat, first guess at the structure, which DFT may not use (24 atoms): 9 s on 4 vCPUs (AMD EPYC).", "The learned potential PET-OMat, screening and relaxations of candidate slabs, 3 runs (at most 112 atoms): from 66 s (1 face) to 5.3 min (14 faces) on 16 vCPUs (AMD EPYC), summing to 8.0 min.", "r²SCAN relaxation in a fixed cell, 2 runs (48 atoms, cell with vacuum, 6 steps): 67 s (18 k-points) and 74 s (27 k-points) on 16 vCPUs (AMD EPYC).", "r²SCAN relaxation in a fixed cell (48 atoms, 27 k-points, cell with vacuum, 7 steps): 7 s on one H100 GPU.", "r²SCAN relaxation in a fixed cell (24 atoms, 54 k-points, cell with vacuum, 7 steps): 2.2 min on 4 vCPUs (AMD EPYC 9R45).", "r²SCAN single point, 3 runs: from 43 s (24 atoms, 520 k-points) to 2.3 min (48 atoms, 52 k-points, cell with vacuum) on 16 vCPUs (AMD EPYC), summing to 4.2 min.", "r²SCAN single point, 4 runs: from 1.9 min (48 atoms, 39 k-points, cell with vacuum) to 3.4 min (24 atoms, 104 k-points, cell with vacuum) on 4 vCPUs (Intel Xeon), summing to 10 min.", "r²SCAN relaxation in a fixed cell, 2 runs (cell with vacuum): 22 s (24 atoms, 54 k-points, 6 steps) and 59 s (48 atoms, 18 k-points, 7 steps) on 16 vCPUs (AMD EPYC).", "r²SCAN single point, 2 runs (cell with vacuum): 41 s (24 atoms, 104 k-points) and 54 s (48 atoms, 39 k-points) on 16 vCPUs (AMD EPYC).", "Together these used 5.5 vCPU-hours and 7 s of an H100.", "These runs were for 6 cuts of its faces together."]}}